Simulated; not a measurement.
{"formula": "ScHf2Sb", "space_group": "Cmcm", "property": "plasma frequency and Fermi velocity", "method": {"name": "r²SCAN", "program": "The DFT code and BoltzTraP2 26.3.1", "known_error": "In our tests on 28 metals, its plasma frequencies missed the measured ones by 13% in the median and were mostly too high, most of all in the magnets Fe and FeSn, at 1.7 and 2.6 times the measured."}, "notes": ["BoltzTraP2 interpolated the bands from 546 irreducible k-points. The sums over the Fermi surface are at 300 K, without spin–orbit coupling. The plasma frequency is Drude's, unscreened. All electrons are taken to have one mean free path λ, which isn't calculated. Correlations that make electrons heavier are left out."], "values": {"plasma_frequency_eV": 2.66, "rms_fermi_velocity_1e5_m_per_s": 2.89, "resistivity_times_mean_free_path_1e-16_ohm_m2": 21.3, "lowest_plasma_frequency_eV": 2.1, "highest_plasma_frequency_eV": 3.17, "resistivity_times_mean_free_path_along_best_axis_1e-16_ohm_m2": 15.3, "resistivity_times_mean_free_path_along_worst_axis_1e-16_ohm_m2": 35.0}, "structure": {"cell": {"a": 4.237, "b": 20.394, "c": 4.251}, "sites": [["Sc", "4c", 0, 0.191, 0.25], ["Hf", "4c", 0, 0.5538, 0.25], ["Hf", "4c", 0, 0.9444, 0.25], ["Sb", "4c", 0, 0.3339, 0.25]], "relaxed_in": "r²SCAN", "starting_structure": "a calculated one from the Alexandria database"}, "ground_state": {"method": "r²SCAN", "program": "dft", "energy_above_hull_meV_per_atom": 0, "magnetic_order": "none"}, "notes_on_the_results": {"notes": ["The plasma frequency is 3.17 eV along c, 2.60 along a and 2.10 along b, with a root mean square of 2.66. On their own k-mesh, these sums have 0.75 states per eV and atom at the Fermi level.", "The resistivity times λ is 15.3 × 10⁻¹⁶ Ω m² along c, 21.4 along a and 35.0 along b, with a harmonic mean of 21.3."]}, "run_times": {"this_property": ["r²SCAN single point with band energies (8 atoms, 270 k-points, bands at 85 k-points): 28 s on 4 vCPUs (AMD EPYC).", "r²SCAN single point with band energies, 4 runs (8 atoms, 270 k-points): from 13 s (bands at 238 k-points) to 19 s (bands at 320 k-points) on 16 vCPUs (AMD EPYC), summing to 67 s.", "BoltzTraP2, band interpolation and Boltzmann transport, 3 runs (8 atoms): from 2 s (6 bands, 85 irreducible k-points) to 3 s (8 bands, 546 irreducible k-points) on 4 vCPUs (Intel Xeon), summing to 8 s.", "Together these used 20 vCPU-minutes."]}}